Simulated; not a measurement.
{"material": "amorphous Zr₅₃N₃₂P₁₅", "family": "amorphous metals", "design": {"base": "Zr", "second": "N", "second_percent": 32, "third": "P", "third_percent": 15, "fourth": null, "fourth_percent": 0}, "nominal_atomic_percent": {"N": 32.0, "P": 15.0, "Zr": 53.0}, "method": "One cell of this glass, which learned potentials quenched from the melt and DFT then relaxed. One cell's values scatter about the glass's. Where there is nitrogen, springs keep its atoms from pairing while a cell is hot, so a real melt might lose that nitrogen as gas. So fast a quench leaves more disorder than a real glass has, and the composition may really crystallise or unmix. VASP then calculated the cells in r²SCAN at one k-point, without spin. A cell counts as relaxed if no force is over 0.15 eV/Å. For the moduli, our DFT code relaxed the atoms of this cell further, to a tolerance of 0.01 eV/Å, in r²SCAN at one k-point, at VASP's volume and with spin treated as in VASP. No atom moved by more than 0.01 Å. Our DFT code then relaxed the atoms again under each of six strains, at ±1%. A cell gives no moduli if an atom then moves by over 0.15 Å. One k-point is coarse for a metal, so a finer mesh could move the moduli either way. The moduli are Voigt's averages, an upper bound. Neighbours are counted within the mean of their solid-angle shells (but within 0.4 Å of the sum of their covalent radii for a pair with N, or of B or P with B, Si, P or Ge), and their means are over the atoms. The mean bond length averages each kind of bond's median. The formation energy is from the elements' crystals and molecules, whose runs had their own cutoff and k-meshes, with no correction.", "check_against_measurements": {"summary": "Against measurements on amorphous metals, this method's mean error, and its root-mean-square error in a change, were: density 3% high and 9% (31 cases); Young's modulus 9% low and 17% (58 cases, and 2 with no value). Over amorphous materials of all sorts, they were 1% high and 2% for 50 bond lengths, and 1% high and 13% for 53 coordination numbers. No formation energy or thermal conductivity was compared. Magnetisations were compared almost only for alloys rich in Fe, Co and Ni. The spins start parallel, so a dilute alloy can keep a moment here and really be no ferromagnet, as Co₄₅Y₅₅ did, with 0.12 T. Moduli for which DFT relaxed the atoms under strain, as here, weren't compared with measurements. In those that were, a learned potential proposed how the atoms shift, which relaxes them less fully, and so gives stiffer values. So this record's method is probably further below measured moduli, on average, than that comparison shows.", "properties": {"density": {"bar": "missed, with an error in a change of 9%, against a bar of 5.5% and 80% for predicting no change", "least_change_taken_as_resolved": "10%"}, "Young's modulus": {"bar": "unchecked", "least_change_taken_as_resolved": "22%"}}}, "atoms_in_the_cell": {"N": 33, "P": 15, "Zr": 54}, "density_g_per_cm3": 5.97, "youngs_modulus_gpa": 129.369, "mean_coordination": 9.02, "mean_bond_length_angstrom": 2.758, "formation_energy_ev_per_atom": -1.384, "bulk_modulus_gpa": 137.178, "shear_modulus_gpa": 48.171, "failures": [], "structure_from_the_learned_potential": {"cubic_cell_side_angstrom": 11.776, "positions_angstrom": {"N": [[7.156, 8.866, 8.077], [10.934, 7.409, 1.959], [1.539, 5.899, 7.745], [0.881, 2.299, 3.895], [4.775, 10.473, 7.138], [3.143, 8.229, 7.482], [5.514, 0.691, 0.078], [9.448, 8.792, 11.668], [7.306, 10.528, 10.502], [9.265, 9.957, 5.324], [0.511, 8.862, 10.849], [7.072, 6.914, 2.45], [8.128, 3.17, 5.211], [5.144, 5.1, 1.065], [6.563, 3.195, 10.666], [9.349, 2.095, 10.884], [7.169, 1.43, 8.664], [10.786, 2.092, 1.933], [0.531, 6.438, 4.613], [3.778, 11.006, 3.899], [7.185, 0.486, 5.684], [10.193, 1.062, 5.048], [9.129, 4.722, 2.307], [6.85, 10.375, 3.306], [1.01, 2.57, 8.175], [9.957, 10.786, 2.391], [1.993, 4.788, 2.304], [5.679, 4.282, 3.931], [3.041, 4.838, 5.137], [3.196, 10.623, 11.286], [10.979, 11.506, 11.014], [3.307, 7.193, 1.69], [1.361, 0.298, 5.728]], "P": [[4.964, 7.864, 10.41], [7.537, 1.886, 2.148], [3.436, 3.774, 10.018], [4.358, 2.162, 6.367], [8.744, 5.701, 10.845], [10.174, 3.716, 7.638], [4.957, 7.222, 4.728], [0.372, 4.465, 11.671], [9.087, 6.912, 5.29], [1.036, 10.538, 8.194], [6.292, 5.378, 8.113], [1.101, 9.591, 3.56], [10.329, 7.234, 8.785], [3.488, 1.792, 1.908], [9.408, 11.28, 8.124]], "Zr": [[7.223, 8.368, 3.959], [5.323, 10.324, 11.454], [3.669, 6.241, 8.768], [10.428, 5.837, 3.474], [8.352, 3.452, 9.508], [2.499, 11.092, 1.799], [0.416, 4.552, 9.118], [1.217, 4.371, 4.227], [3.624, 9.877, 8.96], [5.505, 0.052, 2.27], [3.583, 1.078, 11.088], [9.927, 0.673, 0.7], [5.463, 7.378, 1.189], [8.805, 7.126, 1.271], [2.824, 1.237, 4.429], [5.485, 2.913, 0.66], [10.91, 1.4, 9.315], [9.66, 2.825, 3.67], [2.427, 6.912, 5.806], [5.036, 4.896, 5.89], [11.297, 5.983, 6.522], [5.402, 8.299, 7.006], [1.074, 2.711, 1.73], [7.311, 0.962, 10.841], [1.195, 11.01, 10.668], [2.562, 8.454, 11.696], [8.224, 4.803, 6.407], [10.386, 9.728, 9.927], [11.668, 0.334, 3.408], [2.431, 3.984, 7.074], [8.616, 1.609, 6.753], [2.611, 10.179, 5.985], [9.853, 3.741, 0.55], [6.36, 2.311, 4.526], [1.26, 7.082, 2.57], [11.339, 9.543, 1.101], [2.804, 5.322, 0.343], [8.57, 11.48, 4.106], [1.113, 7.97, 8.685], [11.294, 6.943, 11.366], [7.634, 8.39, 10.163], [5.456, 2.805, 8.647], [6.12, 5.37, 10.797], [10.379, 8.898, 3.817], [8.122, 10.072, 1.221], [3.936, 5.348, 3.124], [3.724, 8.844, 3.281], [6.987, 4.811, 2.435], [5.581, 11.023, 5.215], [2.315, 0.994, 7.817], [8.951, 8.768, 7.07], [11.13, 11.091, 6.226], [6.667, 11.02, 8.371], [0.082, 2.247, 6.08]]}}, "structure_relaxed_by_dft": {"cubic_cell_side_angstrom": 11.764, "positions_angstrom": {"N": [[7.142, 8.997, 8.048], [10.904, 7.381, 1.967], [1.475, 5.91, 7.729], [0.967, 2.298, 3.886], [4.739, 10.39, 7.051], [3.104, 8.228, 7.508], [5.53, 0.679, 0.016], [9.436, 8.725, 11.671], [7.382, 10.462, 10.618], [9.471, 9.983, 5.394], [0.497, 8.831, 10.855], [7.044, 6.825, 2.42], [8.109, 3.145, 5.299], [5.118, 5.058, 1.027], [6.474, 3.261, 10.528], [9.299, 2.033, 10.929], [7.214, 1.5, 8.63], [10.817, 2.091, 1.967], [0.524, 6.376, 4.619], [3.789, 10.964, 3.863], [7.174, 0.321, 5.887], [10.196, 1.114, 5.033], [9.122, 4.74, 2.339], [6.884, 10.373, 3.312], [0.953, 2.504, 8.132], [9.923, 10.766, 2.442], [2.05, 4.741, 2.285], [5.694, 4.266, 3.935], [3.061, 4.918, 5.135], [3.18, 10.605, 11.272], [10.951, 11.472, 11.091], [3.308, 7.132, 1.652], [1.383, 0.318, 5.703]], "P": [[4.928, 7.908, 10.358], [7.493, 1.941, 2.142], [3.316, 3.789, 9.904], [4.348, 2.149, 6.366], [8.718, 5.673, 10.85], [10.185, 3.738, 7.685], [4.885, 7.279, 4.732], [0.341, 4.488, 11.702], [9.032, 6.918, 5.251], [1.053, 10.518, 8.198], [6.207, 5.549, 8.093], [1.06, 9.577, 3.646], [10.299, 7.307, 8.766], [3.518, 1.772, 1.885], [9.487, 11.308, 8.141]], "Zr": [[7.141, 8.303, 3.877], [5.34, 10.278, 11.472], [3.619, 6.276, 8.745], [10.457, 5.838, 3.492], [8.381, 3.376, 9.557], [2.494, 11.044, 1.788], [0.579, 4.428, 9.133], [1.267, 4.367, 4.21], [3.62, 9.937, 8.946], [5.508, 0.044, 2.237], [3.581, 1.014, 11.047], [9.852, 0.659, 0.803], [5.454, 7.351, 1.161], [8.795, 7.096, 1.293], [2.88, 1.207, 4.411], [5.47, 2.885, 0.527], [10.929, 1.405, 9.406], [9.545, 2.836, 3.637], [2.408, 6.905, 5.796], [5.043, 4.913, 5.871], [11.279, 5.916, 6.563], [5.409, 8.258, 7.034], [1.103, 2.684, 1.713], [7.338, 0.826, 10.753], [1.148, 10.985, 10.687], [2.553, 8.458, 11.681], [8.184, 4.81, 6.454], [10.315, 9.725, 9.98], [11.682, 0.437, 3.398], [2.483, 3.992, 7.05], [8.648, 1.618, 6.803], [2.678, 10.153, 6.031], [9.832, 3.701, 0.587], [6.355, 2.312, 4.577], [1.259, 7.094, 2.557], [11.316, 9.561, 1.118], [2.832, 5.302, 0.342], [8.614, 11.46, 4.188], [1.105, 8.007, 8.709], [11.225, 6.95, 11.323], [7.587, 8.403, 10.108], [5.46, 2.928, 8.603], [6.13, 5.428, 10.744], [10.325, 8.908, 3.768], [8.075, 10.018, 1.285], [3.955, 5.369, 3.103], [3.65, 8.801, 3.205], [6.952, 4.72, 2.379], [5.607, 10.903, 5.107], [2.297, 0.995, 7.759], [8.909, 8.766, 7.041], [11.188, 11.09, 6.169], [6.645, 11.219, 8.007], [0.086, 2.3, 6.045]]}}, "run_times": ["tight r²SCAN relaxation in our DFT code, 6 runs (98 to 102 atoms): 19 to 44 s each on 16 vCPUs (AMD EPYC).", "r²SCAN relaxations in our DFT code at a strain of each sign, 30 runs (98 to 102 atoms): 40 to 137 s each on 16 vCPUs (AMD EPYC, Intel Xeon)."]}